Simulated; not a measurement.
{"series": "Responses to fields and strains: GaN with n B on cation sites, in a cell of 48 formula units, as a film at +3% strain", "what_changes": "the number n", "about": "These values are gathered from the members' own records, and the series may have further members that aren't given here. A pair of members is compared in the methods that have both. The methods disagree on it if two put it in opposite orders, each by more than any stated margin, and it's otherwise too close to tell if one is within that margin. Signs are counted likewise. A percentage is null where the mean size is within the margin. Agreement between methods doesn't show that they're right.", "quantities": [{"quantity": "the wurtzite phase's static permittivity along c", "methods_and_checks": ["DFT, for one domain at 0 K, from structures that the learned potential PET-MAD proposed. Each functional has its own relaxations. Against measurements, the static permittivity of stress-free cells in r²SCAN+rVV10 had errors of +0 to +1% (2 values) in GaN."], "members": [{"member": "n = 0 (Ga48N48)", "r²SCAN+rVV10": 10.91, "r²SCAN": 10.96, "PBEsol": 11.63, "LDA": 11.11}, {"member": "n = 2 (Ga46B2N48)", "r²SCAN+rVV10": 10.96, "r²SCAN": 11.02, "PBEsol": 11.65, "LDA": 11.13}, {"member": "n = 4 (Ga44B4N48)", "r²SCAN+rVV10": 11.13, "r²SCAN": 11.21, "PBEsol": 11.75, "LDA": 11.23}, {"member": "n = 8 (Ga40B8N48)", "r²SCAN+rVV10": 11.09, "r²SCAN": 11.16, "PBEsol": 11.72, "LDA": 11.25}], "agreement": {"margin": 0.05, "all methods": {"on_each_member's_sign": {"agree": 4, "disagree": 0}, "on_each_pair's_order": {"agree": 4, "disagree": 0, "too_close_to_tell": 2}}, "r²SCAN against r²SCAN+rVV10": {"on_each_member's_sign": {"agree": 4, "disagree": 0}, "on_each_pair's_order": {"agree": 4, "disagree": 0, "too_close_to_tell": 2}, "mean_difference": 0.065, "mean_absolute_difference_as_percent_of_the_mean_size": 0.6, "mean_absolute_difference_in_changes_between_members_as_percent_of_their_mean_size": 12.7}, "PBEsol against r²SCAN+rVV10": {"on_each_member's_sign": {"agree": 4, "disagree": 0}, "on_each_pair's_order": {"agree": 4, "disagree": 0, "too_close_to_tell": 2}, "mean_difference": 0.665, "mean_absolute_difference_as_percent_of_the_mean_size": 6.0, "mean_absolute_difference_in_changes_between_members_as_percent_of_their_mean_size": 45.6}, "LDA against r²SCAN+rVV10": {"on_each_member's_sign": {"agree": 4, "disagree": 0}, "on_each_pair's_order": {"agree": 4, "disagree": 0, "too_close_to_tell": 2}, "mean_difference": 0.157, "mean_absolute_difference_as_percent_of_the_mean_size": 1.4, "mean_absolute_difference_in_changes_between_members_as_percent_of_their_mean_size": 39.2}}}, {"quantity": "the wurtzite phase's e33, in C/m²", "methods_and_checks": ["DFT, for one domain at 0 K, from structures that the learned potential PET-MAD proposed. Each functional has its own relaxations. This quantity wasn't checked against measurements in GaN."], "members": [{"member": "n = 0 (Ga48N48)", "r²SCAN+rVV10": 1.14, "r²SCAN": 1.08, "PBEsol": 1.1, "LDA": 1.15}, {"member": "n = 2 (Ga46B2N48)", "r²SCAN+rVV10": 1.13, "r²SCAN": 1.06, "PBEsol": 1.09, "LDA": 1.15}, {"member": "n = 4 (Ga44B4N48)", "r²SCAN+rVV10": 1.09, "r²SCAN": 1.03, "PBEsol": 1.07, "LDA": 1.12}, {"member": "n = 8 (Ga40B8N48)", "r²SCAN+rVV10": 1.1, "r²SCAN": 1.03, "PBEsol": 1.1, "LDA": 1.17}], "agreement": {"margin": 0.015, "all methods": {"on_each_member's_sign": {"agree": 4, "disagree": 0}, "on_each_pair's_order": {"agree": 2, "disagree": 2, "too_close_to_tell": 2}}, "r²SCAN against r²SCAN+rVV10": {"on_each_member's_sign": {"agree": 4, "disagree": 0}, "on_each_pair's_order": {"agree": 4, "disagree": 0, "too_close_to_tell": 2}, "mean_difference": -0.065, "mean_absolute_difference_as_percent_of_the_mean_size": 5.8, "mean_absolute_difference_in_changes_between_members_as_percent_of_their_mean_size": 22.2}, "PBEsol against r²SCAN+rVV10": {"on_each_member's_sign": {"agree": 4, "disagree": 0}, "on_each_pair's_order": {"agree": 2, "disagree": 0, "too_close_to_tell": 4}, "mean_difference": -0.025, "mean_absolute_difference_as_percent_of_the_mean_size": 2.2, "mean_absolute_difference_in_changes_between_members_as_percent_of_their_mean_size": 77.8}, "LDA against r²SCAN+rVV10": {"on_each_member's_sign": {"agree": 4, "disagree": 0}, "on_each_pair's_order": {"agree": 2, "disagree": 2, "too_close_to_tell": 2}, "mean_difference": 0.0325, "mean_absolute_difference_as_percent_of_the_mean_size": 2.9, "mean_absolute_difference_in_changes_between_members_as_percent_of_their_mean_size": 105.6}}}, {"quantity": "the wurtzite phase's d33 with its plane clamped, in pm/V", "methods_and_checks": ["DFT, for one domain at 0 K, from structures that the learned potential PET-MAD proposed. Each functional has its own relaxations. This quantity wasn't checked against measurements in GaN."], "members": [{"member": "n = 0 (Ga48N48)", "r²SCAN+rVV10": 3.33, "r²SCAN": 3.19, "PBEsol": 3.39, "LDA": 3.33}, {"member": "n = 2 (Ga46B2N48)", "r²SCAN+rVV10": 3.18, "r²SCAN": 3.03, "PBEsol": 3.26, "LDA": 3.2}, {"member": "n = 4 (Ga44B4N48)", "r²SCAN+rVV10": 3.01, "r²SCAN": 2.86, "PBEsol": 3.12, "LDA": 3.06}, {"member": "n = 8 (Ga40B8N48)", "r²SCAN+rVV10": 2.82, "r²SCAN": 2.68, "PBEsol": 2.97, "LDA": 2.96}], "agreement": {"margin": 0.05, "all methods": {"on_each_member's_sign": {"agree": 4, "disagree": 0}, "on_each_pair's_order": {"agree": 6, "disagree": 0}}, "r²SCAN against r²SCAN+rVV10": {"on_each_member's_sign": {"agree": 4, "disagree": 0}, "on_each_pair's_order": {"agree": 6, "disagree": 0}, "mean_difference": -0.145, "mean_absolute_difference_as_percent_of_the_mean_size": 4.7, "mean_absolute_difference_in_changes_between_members_as_percent_of_their_mean_size": 2.4}, "PBEsol against r²SCAN+rVV10": {"on_each_member's_sign": {"agree": 4, "disagree": 0}, "on_each_pair's_order": {"agree": 6, "disagree": 0}, "mean_difference": 0.1, "mean_absolute_difference_as_percent_of_the_mean_size": 3.2, "mean_absolute_difference_in_changes_between_members_as_percent_of_their_mean_size": 17.6}, "LDA against r²SCAN+rVV10": {"on_each_member's_sign": {"agree": 4, "disagree": 0}, "on_each_pair's_order": {"agree": 6, "disagree": 0}, "mean_difference": 0.0525, "mean_absolute_difference_as_percent_of_the_mean_size": 1.7, "mean_absolute_difference_in_changes_between_members_as_percent_of_their_mean_size": 26.5}}}, {"quantity": "the wurtzite phase's thickness coupling kt², in %", "methods_and_checks": ["DFT, for one domain at 0 K, from structures that the learned potential PET-MAD proposed. Each functional has its own relaxations. This quantity wasn't checked against measurements in GaN."], "members": [{"member": "n = 0 (Ga48N48)", "r²SCAN+rVV10": 3.8, "r²SCAN": 3.4, "PBEsol": 3.5, "LDA": 3.8}, {"member": "n = 2 (Ga46B2N48)", "r²SCAN+rVV10": 3.6, "r²SCAN": 3.2, "PBEsol": 3.3, "LDA": 3.6}, {"member": "n = 4 (Ga44B4N48)", "r²SCAN+rVV10": 3.2, "r²SCAN": 2.9, "PBEsol": 3.1, "LDA": 3.3}, {"member": "n = 8 (Ga40B8N48)", "r²SCAN+rVV10": 3.1, "r²SCAN": 2.7, "PBEsol": 3.1, "LDA": 3.4}], "agreement": {"margin": 0.15, "all methods": {"on_each_member's_sign": {"agree": 4, "disagree": 0}, "on_each_pair's_order": {"agree": 5, "disagree": 0, "too_close_to_tell": 1}}, "r²SCAN against r²SCAN+rVV10": {"on_each_member's_sign": {"agree": 4, "disagree": 0}, "on_each_pair's_order": {"agree": 5, "disagree": 0, "too_close_to_tell": 1}, "mean_difference": -0.375, "mean_absolute_difference_as_percent_of_the_mean_size": 10.9, "mean_absolute_difference_in_changes_between_members_as_percent_of_their_mean_size": 12.0}, "PBEsol against r²SCAN+rVV10": {"on_each_member's_sign": {"agree": 4, "disagree": 0}, "on_each_pair's_order": {"agree": 5, "disagree": 0, "too_close_to_tell": 1}, "mean_difference": -0.175, "mean_absolute_difference_as_percent_of_the_mean_size": 5.1, "mean_absolute_difference_in_changes_between_members_as_percent_of_their_mean_size": 44.0}, "LDA against r²SCAN+rVV10": {"on_each_member's_sign": {"agree": 4, "disagree": 0}, "on_each_pair's_order": {"agree": 5, "disagree": 0, "too_close_to_tell": 1}, "mean_difference": 0.1, "mean_absolute_difference_as_percent_of_the_mean_size": 2.9, "mean_absolute_difference_in_changes_between_members_as_percent_of_their_mean_size": 40.0}}}, {"quantity": "the wurtzite phase's C33, in GPa", "methods_and_checks": ["DFT, for one domain at 0 K, from structures that the learned potential PET-MAD proposed. Each functional has its own relaxations. Against measurements, the stiffness of stress-free cells in r²SCAN+rVV10 had errors of −2 to +5% (5 values) in GaN."], "members": [{"member": "n = 0 (Ga48N48)", "r²SCAN+rVV10": 343.0, "r²SCAN": 340.0, "PBEsol": 324.0, "LDA": 347.0}, {"member": "n = 2 (Ga46B2N48)", "r²SCAN+rVV10": 354.0, "r²SCAN": 351.0, "PBEsol": 335.0, "LDA": 358.0}, {"member": "n = 4 (Ga44B4N48)", "r²SCAN+rVV10": 362.0, "r²SCAN": 359.0, "PBEsol": 343.0, "LDA": 367.0}, {"member": "n = 8 (Ga40B8N48)", "r²SCAN+rVV10": 389.0, "r²SCAN": 385.0, "PBEsol": 370.0, "LDA": 394.0}], "agreement": {"margin": 1.5, "all methods": {"on_each_member's_sign": {"agree": 4, "disagree": 0}, "on_each_pair's_order": {"agree": 6, "disagree": 0}}, "r²SCAN against r²SCAN+rVV10": {"on_each_member's_sign": {"agree": 4, "disagree": 0}, "on_each_pair's_order": {"agree": 6, "disagree": 0}, "mean_difference": -3.25, "mean_absolute_difference_as_percent_of_the_mean_size": 0.9, "mean_absolute_difference_in_changes_between_members_as_percent_of_their_mean_size": 2.1}, "PBEsol against r²SCAN+rVV10": {"on_each_member's_sign": {"agree": 4, "disagree": 0}, "on_each_pair's_order": {"agree": 6, "disagree": 0}, "mean_difference": -19.0, "mean_absolute_difference_as_percent_of_the_mean_size": 5.2, "mean_absolute_difference_in_changes_between_members_as_percent_of_their_mean_size": 0.0}, "LDA against r²SCAN+rVV10": {"on_each_member's_sign": {"agree": 4, "disagree": 0}, "on_each_pair's_order": {"agree": 6, "disagree": 0}, "mean_difference": 4.5, "mean_absolute_difference_as_percent_of_the_mean_size": 1.2, "mean_absolute_difference_in_changes_between_members_as_percent_of_their_mean_size": 2.7}}}]}